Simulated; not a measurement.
{"material": "amorphous Hf₅₁Zr₃₉Ti₁₀ oxide", "family": "amorphous high-κ oxides", "design": {"base": "Hf", "second": "Ti", "second_percent": 10, "third": "Zr", "third_percent": 39, "fourth": null, "fourth_percent": 0, "nitrogen": 0}, "nominal_atomic_percent": {"Hf": 17.0, "O": 66.67, "Ti": 3.33, "Zr": 13.0}, "method": "One cell of this glass, which learned potentials quenched from the melt and DFT then relaxed. One cell's values scatter about the glass's. Springs kept the hot anions from pairing. So fast a quench leaves more disorder than a real glass has, and the composition may really crystallise or unmix. VASP then calculated the cells in r²SCAN+rVV10 at one k-point, without spin. A cell counts as relaxed if no force is over 0.15 eV/Å. A learned potential proposes how the ions follow a strain or a field, and directions in which it slides are pinned. That can leave one cell's modulus a fifth too high. The moduli are Voigt's averages, an upper bound. Neighbours are counted within 1.32 times the cation's usual distance to its three nearest anions, and their means are over the cations. The mean bond length averages each kind of bond's median. The formation energy is from the elements' crystals and molecules, whose runs had their own cutoff and k-meshes, with no correction. The electrons' responses are plain r²SCAN's. The spectrum is of independent electrons on a finer mesh, with the empty bands raised by HSE06's shift. Tauc's line is fitted where α is 30,000 to 200,000 per cm, and no gap is given where it ends well below the cells' lowest transitions. The index is at 633 nm, from ε∞ in a finite field, with that spectrum's dispersion.", "check_against_measurements": {"summary": "Against measurements on dense films and bulk glasses of oxides and oxynitrides, this method's mean error, and its root-mean-square error in a change, were: density 1% low and 5% (45 cases); Young's modulus 18% low and 21% (29 cases); index 1% high and 3% (34 cases); dielectric constant κ 3% low and 37% (76 cases); Tauc gap 13% low and 23% (31 cases, and 1 with no value). Over amorphous materials of all sorts, they were 1% high and 2% for 50 bond lengths, and 1% high and 13% for 53 coordination numbers. No formation energy or thermal conductivity was compared.", "properties": {"density": {"bar": "met", "least_change_taken_as_resolved": "12%"}, "Young's modulus": {"bar": "missed, with an error in a change of 21% (23% among films), against a bar of 11% and 64% for predicting no change", "least_change_taken_as_resolved": "26%"}, "refractive index": {"bar": "missed, with an error in a change of 4.1% among films, against a bar of 3.5% and 19% for predicting no change", "least_change_taken_as_resolved": "7%"}, "dielectric constant κ": {"bar": "missed, with an error in a change of 37% (45% among films), against a bar of 15% and 90% for predicting no change", "least_change_taken_as_resolved": "57%"}, "Tauc gap": {"bar": "missed, with an error in a change of 23%, against a bar of 9% and 39% for predicting no change", "least_change_taken_as_resolved": "26%"}, "mean bond length": {"bar": "missed, with an error in a change of 2.7% among films, against a bar of 2% and 22% for predicting no change", "least_change_taken_as_resolved": "4%"}, "mean coordination number": {"bar": "missed, with an error in a change of 13% (15% among films), against a bar of 10% and 69% for predicting no change", "least_change_taken_as_resolved": "17%"}}}, "known_limit": "In the comparison with measurements, five of nine films with much La or Zr had a calculated κ of 1.6 to 1.8 times the measured one, though two of LaLuO₃ had a third too little. So a rise in κ that comes from adding either may not be real.", "atoms_in_the_cell": {"Hf": 17, "O": 66, "Ti": 3, "Zr": 13}, "density_g_per_cm3": 7.262, "youngs_modulus_gpa": 138.139, "mean_coordination": 6.303, "mean_bond_length_angstrom": 2.099, "formation_energy_ev_per_atom": -3.653, "static_dielectric_constant": 18.888, "refractive_index": 2.135, "tauc_gap_ev": 4.484, "bulk_modulus_gpa": 125.149, "shear_modulus_gpa": 52.483, "electronic_dielectric_constant": 4.409, "hse06_gap_between_levels_at_gamma_ev": 4.545, "failures": [], "structure_from_the_learned_potential": {"cubic_cell_side_angstrom": 10.739, "positions_angstrom": {"Hf": [[6.727, 9.243, 7.946], [5.585, 8.532, 0.05], [0.99, 8.264, 5.376], [3.191, 5.826, 4.524], [9.377, 0.34, 7.051], [10.607, 4.242, 2.937], [10.465, 2.998, 8.51], [1.726, 5.648, 7.538], [4.277, 3.276, 7.405], [8.104, 6.141, 2.142], [1.583, 1.045, 2.113], [8.696, 8.64, 10.486], [3.681, 3.53, 1.459], [2.8, 1.019, 9.702], [6.926, 3.675, 0.983], [3.814, 5.959, 10.022], [7.61, 3.755, 6.605]], "O": [[9.829, 6.057, 3.418], [7.052, 9.779, 10.054], [7.131, 7.655, 0.921], [9.379, 7.906, 1.649], [3.292, 1.652, 0.946], [8.365, 1.999, 5.977], [7.823, 7.508, 8.911], [8.632, 3.952, 8.362], [7.46, 4.697, 4.849], [7.949, 5.965, 6.955], [6.669, 10.078, 3.907], [10.228, 1.256, 2.267], [4.31, 1.909, 8.795], [1.38, 4.696, 4.209], [3.883, 7.56, 0.625], [4.878, 9.269, 8.94], [0.224, 6.82, 6.585], [2.852, 4.447, 6.18], [10.475, 8.649, 3.789], [1.819, 1.654, 4.056], [2.306, 9.995, 8.703], [10.364, 7.777, 9.419], [5.107, 5.427, 5.203], [2.567, 10.204, 3.131], [2.54, 7.288, 8.869], [0.638, 4.994, 9.257], [2.705, 7.073, 6.209], [3.842, 4.236, 3.326], [7.499, 7.377, 3.696], [10.121, 10.046, 10.698], [1.522, 2.433, 9.44], [0.143, 5.556, 1.274], [1.403, 3.169, 1.809], [9.11, 0.019, 4.719], [7.872, 5.256, 0.102], [4.818, 10.395, 6.265], [0.197, 1.665, 6.902], [7.345, 1.741, 0.597], [4.283, 7.388, 3.634], [8.095, 10.394, 1.827], [5.441, 7.803, 6.858], [8.669, 3.987, 2.207], [5.502, 2.662, 2.103], [2.597, 4.963, 0.533], [10.211, 2.96, 4.459], [10.114, 3.013, 10.707], [9.375, 1.286, 8.928], [7.311, 1.936, 3.645], [1.764, 10.587, 0.434], [5.783, 2.748, 5.894], [2.386, 9.579, 5.907], [7.203, 0.269, 7.217], [4.861, 1.087, 3.939], [0.403, 4.192, 6.953], [5.577, 6.696, 9.573], [7.837, 8.444, 6.207], [6.39, 5.087, 2.447], [5.081, 4.313, 0.122], [10.482, 9.352, 6.543], [1.802, 7.272, 3.631], [6.049, 4.268, 7.894], [3.02, 1.946, 6.331], [3.34, 4.73, 8.528], [1.423, 8.055, 1.201], [8.842, 9.554, 8.36], [4.971, 9.787, 1.562]], "Ti": [[0.235, 7.294, 2.449], [0.817, 4.287, 0.151], [9.107, 1.636, 3.911]], "Zr": [[1.185, 8.901, 10.073], [7.204, 5.576, 8.984], [6.434, 0.732, 5.411], [8.469, 9.181, 3.404], [6.684, 6.758, 5.494], [9.25, 1.135, 0.275], [3.287, 8.451, 2.372], [9.374, 7.757, 7.45], [1.354, 3.014, 5.583], [6.19, 0.571, 2.239], [3.639, 8.721, 7.372], [5.801, 3.806, 3.971], [3.276, 0.434, 4.972]]}}, "structure_relaxed_by_dft": {"cubic_cell_side_angstrom": 10.742, "positions_angstrom": {"Hf": [[6.725, 9.245, 7.949], [5.588, 8.53, 0.047], [0.994, 8.27, 5.381], [3.18, 5.825, 4.521], [9.384, 0.341, 7.052], [10.612, 4.235, 2.947], [10.471, 2.999, 8.518], [1.728, 5.648, 7.534], [4.28, 3.288, 7.404], [8.106, 6.143, 2.136], [1.589, 1.043, 2.117], [8.704, 8.632, 10.481], [3.674, 3.534, 1.458], [2.825, 1.01, 9.712], [6.921, 3.679, 0.982], [3.82, 5.956, 10.028], [7.62, 3.764, 6.612]], "O": [[9.828, 6.049, 3.403], [7.066, 9.776, 10.053], [7.141, 7.66, 0.921], [9.375, 7.922, 1.665], [3.305, 1.646, 0.942], [8.376, 2.011, 5.991], [7.813, 7.522, 8.901], [8.631, 3.946, 8.382], [7.453, 4.712, 4.858], [7.967, 5.959, 6.966], [6.659, 10.084, 3.904], [10.246, 1.254, 2.268], [4.326, 1.922, 8.8], [1.378, 4.696, 4.204], [3.868, 7.57, 0.609], [4.879, 9.272, 8.953], [0.231, 6.825, 6.584], [2.849, 4.445, 6.176], [10.461, 8.652, 3.806], [1.837, 1.667, 4.048], [2.309, 9.999, 8.708], [10.364, 7.768, 9.417], [5.096, 5.434, 5.201], [2.559, 10.206, 3.148], [2.538, 7.284, 8.865], [0.648, 4.975, 9.257], [2.703, 7.067, 6.204], [3.84, 4.253, 3.315], [7.5, 7.373, 3.697], [10.13, 10.043, 10.694], [1.533, 2.405, 9.424], [0.142, 5.559, 1.28], [1.413, 3.167, 1.805], [9.085, 0.026, 4.734], [7.868, 5.266, 0.108], [4.836, 10.402, 6.264], [0.201, 1.669, 6.9], [7.335, 1.744, 0.597], [4.269, 7.377, 3.608], [8.099, 10.414, 1.836], [5.439, 7.801, 6.868], [8.667, 3.979, 2.199], [5.498, 2.673, 2.104], [2.59, 4.966, 0.529], [10.216, 2.949, 4.462], [10.138, 2.993, 10.709], [9.378, 1.286, 8.927], [7.312, 1.943, 3.655], [1.783, 10.569, 0.446], [5.795, 2.754, 5.904], [2.395, 9.578, 5.916], [7.232, 0.254, 7.204], [4.867, 1.112, 3.942], [0.4, 4.196, 6.959], [5.585, 6.702, 9.589], [7.835, 8.438, 6.198], [6.395, 5.084, 2.449], [5.074, 4.333, 0.133], [10.482, 9.357, 6.536], [1.786, 7.277, 3.638], [6.047, 4.287, 7.891], [3.029, 1.948, 6.334], [3.343, 4.731, 8.526], [1.41, 8.05, 1.208], [8.846, 9.555, 8.361], [4.964, 9.797, 1.553]], "Ti": [[0.227, 7.305, 2.461], [0.811, 4.294, 0.162], [9.108, 1.635, 3.901]], "Zr": [[1.193, 8.9, 10.075], [7.211, 5.584, 8.985], [6.448, 0.741, 5.414], [8.458, 9.183, 3.409], [6.691, 6.756, 5.498], [9.24, 1.121, 0.264], [3.274, 8.46, 2.358], [9.379, 7.762, 7.45], [1.35, 3.003, 5.595], [6.179, 0.579, 2.236], [3.639, 8.709, 7.379], [5.788, 3.81, 3.976], [3.285, 0.434, 4.98]]}}, "run_times": ["melt and quench on the learned potential PET-MAD-S 1.6 (with VASP's single points, to correct its pressure), 6 runs (99 to 102 atoms): 6,992 to 10,559 s each on 4 vCPUs (AMD EPYC).", "r²SCAN+rVV10 relaxation in VASP, 6 runs (99 to 102 atoms): 496 to 1,968 s each on 16 vCPUs (AMD EPYC, Intel Xeon).", "r²SCAN response to a field in VASP, 4 runs (99 to 102 atoms): 1,335 to 2,331 s each on 16 vCPUs (AMD EPYC).", "r²SCAN+rVV10 force constants in VASP, 4 runs (99 to 102 atoms): 748 to 1,079 s each on 16 vCPUs (AMD EPYC, Intel Xeon).", "r²SCAN+rVV10 elastic constants in VASP, 6 runs (99 to 102 atoms): 990 to 3,731 s each on 16 vCPUs (AMD EPYC).", "HSE06 levels in VASP, 4 runs (99 to 102 atoms): 290 to 341 s each on 16 vCPUs (AMD EPYC, Intel Xeon).", "r²SCAN optical spectrum in VASP, 4 runs (99 to 102 atoms): 870 to 1,063 s each on 16 vCPUs (AMD EPYC)."]}